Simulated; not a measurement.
{"formula": "SnO2", "space_group": "Pa-3", "property": "spin–orbit splittings at the band edges", "method": {"name": "r²SCAN with spin–orbit coupling", "program": "dft", "known_error": "In our tests on 11 semiconductors with no atom heavier than tellurium, r²SCAN's split-off energies were typically 5% under the measured ones (in Carrier and Wei, arXiv:cond-mat/0403409), while its gaps are usually too narrow, and its spin splittings have had only one test against measurement (Sakano et al., arXiv:1205.3005)."}, "notes": ["The bands, and so the gap, were made self-consistent with spin–orbit coupling, with no atom moved.", "The crystal has an inversion, which with time reversal keeps every level twofold, so no band's spins are split.", "Coordinates of k are in the reciprocal axes of the conventional cell.", "The remaining notes are on the crystal's structure and ground state.", "The gap of an oxide of Zn, Cd, In or tetravalent Sn in r²SCAN is often half the real one."], "structure": {"cell": {"a": 5.101}, "sites": [["Sn", "4a", 0, 0, 0], ["O", "8c", 0.3397, 0.3397, 0.3397]], "relaxed_in": "r²SCAN", "starting_structure": "a calculated one from the Materials Project"}, "values": {"r²SCAN_gap_without_the_coupling_eV": 1.59, "r²SCAN_gap_with_the_coupling_eV": 1.6, "valence_top_at": "near k = (0.39, 0, 0.14)", "conduction_bottom_at": "Γ", "valence_spin_splitting_meV": 0, "valence_spin_splitting_coefficient_α_eV_Å": 0, "conduction_spin_splitting_meV": 0, "conduction_spin_splitting_coefficient_α_eV_Å": 0}, "measured": ["Measured on SnO2 (P42/mnm): band gap 3.5 eV (n-type electrode).", "Measured on SnO2 (P42/mnm): band gap 3.5 eV (approximate).", "Measured on SnO2 (phase not stated): band gap 3.5 eV (approximate value, undoped n-type)."], "ground_state": {"method": "r²SCAN", "program": "dft", "energy_above_hull_meV_per_atom": 99, "magnetic_order": "none"}, "notes_on_the_results": {"notes": ["Without the coupling, neither edge is a threefold level that lies clear of the other bands, so no split-off energy is given.", "The remaining notes are on the crystal's structure and ground state.", "The crystal lies 99 meV per atom above another structure of this formula, one from the Materials Project in space group P4_2/mnm."]}, "run_times": {"this_property": ["r²SCAN+SOC single point with band energies (12 atoms, 5×5×5 k-mesh, with a search for the band edges): 79 s on 16 vCPUs (AMD EPYC)."]}}